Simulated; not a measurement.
{"formula": "C10H14N3O8P", "space_group": "P-1", "property": "relaxed structure and formation energy", "method": {"name": "r²SCAN+rVV10", "program": "dft", "known_error": "On molecular and organic crystals with hydrogen in our tests, none with a Hubbard U, it put 14 formation energies 0.1 eV per atom below their measured enthalpies, and made volumes 5% too small, on average. Its competing phases and elements may have used any of our builds. Put on one zero, their energies agreed within 0.13 meV per atom in nine of ten, but about one magnetic run in fifty ended in another state."}, "notes": ["The hull is built from a list of measured and predicted phases of these elements, in the same method. Most of those were relaxed by a learned potential and then loosely by DFT, which in a few left the potential's cell as it was.", "The formation energy leaves out zero-point energy, which matters with so much hydrogen.", "The cohesive energy is relative to free atoms, and not to free molecules.", "An organic compound can lie far above the hull and still keep, since its bonds change only over high barriers.", "The groups are judged by their atoms' distances, and leave out bonds to metals.", "A label such as C1 counts that element's sites, in the structure's order.", "The formation energy is relative to graphite, H₂ molecules, black P (measured enthalpies usually start from red P or else from white P, which lies higher), O₂ molecules and N₂ molecules.", "Our list of phases has no other structure of this formula, so none was compared.", "In a crystal of molecules, the gap in r²SCAN+rVV10 was typically 35 to 45% narrower than by G₀W₀ in our tests."], "caution": "Some of these results are doubtful; see the notes after them.", "structure": {"cell": {"a": 6.791, "b": 10.573, "c": 10.597, "alpha": 107.92, "beta": 101.11, "gamma": 104.46}, "sites": [["C", "2i", 0.0252, 0.374, 0.3407], ["C", "2i", 0.1508, 0.8778, 0.9195], ["C", "2i", 0.2045, 0.3564, 0.1075], ["C", "2i", 0.2064, 0.6021, 0.9086], ["C", "2i", 0.2226, -0.0089, 0.5597], ["C", "2i", 0.2293, 0.9344, 0.4169], ["C", "2i", 0.3137, 0.0178, 0.3501], ["C", "2i", 0.3239, 0.1441, 0.624], ["C", "2i", 0.3928, 0.1629, 0.4176], ["C", "2i", 0.3948, 0.2273, 0.5542], ["H", "2i", 0.073, 0.9461, 0.7737], ["H", "2i", 0.1604, 0.4713, 0.3882], ["H", "2i", 0.0602, 0.2938, 0.3769], ["H", "2i", 0.1127, 0.6061, 0.6298], ["H", "2i", 0.1636, 0.3316, -0.0041], ["H", "2i", 0.1281, 0.4883, 0.8588], ["H", "2i", 0.1526, 0.9118, 0.0282], ["H", "2i", 0.2973, 0.4679, 0.1619], ["H", "2i", 0.2378, 0.6345, 0.0205], ["H", "2i", 0.2983, 0.2925, 0.132], ["H", "2i", 0.3136, 0.9095, 0.9134], ["H", "2i", 0.3207, 0.9706, 0.2458], ["H", "2i", 0.3552, 0.6313, 0.8835], ["H", "2i", 0.4593, 0.3408, 0.606], ["P", "2i", 0.0344, 0.6853, 0.8439], ["O", "2i", 0.019, 0.9345, 0.8504], ["O", "2i", 0.112, 0.7036, 0.3999], ["O", "2i", 0.1366, 0.7429, 0.2138], ["O", "2i", 0.1322, 0.9194, 0.6178], ["O", "2i", 0.3838, 0.1483, 0.8465], ["O", "2i", 0.3669, 0.3387, 0.8142], ["O", "2i", 0.4614, 0.6233, 0.5963], ["O", "2i", 0.5006, 0.1874, 0.2318], ["N", "2i", 0.153, 0.7847, 0.3397], ["N", "2i", 0.3581, 0.2144, 0.7712], ["N", "2i", 0.4831, 0.2475, 0.3467]], "relaxed_in": "r²SCAN+rVV10", "before_relaxation": {"source": "a measured one from the Crystallography Open Database", "space_group": "P-1", "cell": {"a": 7.401, "b": 10.413, "c": 10.972, "alpha": 109.76, "beta": 99.84, "gamma": 104.2}, "sites": [["C", "2i", 0.014, 0.3657, 0.3358], ["C", "2i", 0.1535, 0.8989, 0.9057], ["C", "2i", 0.1619, 0.3354, 0.1002], ["C", "2i", 0.2171, 0.6305, 0.9082], ["C", "2i", 0.2318, 0.0045, 0.5603], ["C", "2i", 0.2349, 0.9373, 0.4208], ["C", "2i", 0.3152, 0.0129, 0.3515], ["C", "2i", 0.3307, 0.1595, 0.6163], ["C", "2i", 0.3971, 0.1597, 0.4122], ["C", "2i", 0.4034, 0.2336, 0.5449], ["H", "2i", 0.0629, 0.9682, 0.7818], ["H", "2i", 0.0763, 0.4683, 0.3716], ["H", "2i", 0.1009, 0.3219, 0.3679], ["H", "2i", 0.1012, 0.6552, 0.6353], ["H", "2i", 0.127, 0.2925, 0.0034], ["H", "2i", 0.1584, 0.5277, 0.8755], ["H", "2i", 0.1766, 0.9413, 0.0028], ["H", "2i", 0.2189, 0.4381, 0.1312], ["H", "2i", 0.2516, 0.6717, 0.0049], ["H", "2i", 0.2537, 0.2971, 0.1359], ["H", "2i", 0.2772, 0.9236, 0.8859], ["H", "2i", 0.3138, 0.9641, 0.2628], ["H", "2i", 0.3314, 0.652, 0.8786], ["H", "2i", 0.4571, 0.3337, 0.5851], ["P", "2i", 0.0497, 0.7047, 0.8441], ["O", "2i", 0.0284, 0.9556, 0.8452], ["O", "2i", 0.0869, 0.709, 0.4029], ["O", "2i", 0.1553, 0.726, 0.234], ["O", "2i", 0.1576, 0.9382, 0.6235], ["O", "2i", 0.3534, 0.1798, 0.833], ["O", "2i", 0.4125, 0.3688, 0.8058], ["O", "2i", 0.4518, 0.6301, 0.6067], ["O", "2i", 0.4763, 0.1682, 0.2213], ["N", "2i", 0.1508, 0.7817, 0.3486], ["N", "2i", 0.3529, 0.2421, 0.7574], ["N", "2i", 0.478, 0.2375, 0.3378]]}}, "values": {"formation_energy_eV_per_atom": -0.264, "energy_above_hull_meV_per_atom": 550, "cohesive_energy_eV_per_atom": 4.45, "band_gap_eV": 2.28, "gap_is_direct": true, "least_direct_gap_eV": 2.28, "density_g_per_cm3": 1.66, "volume_Å3_per_atom": 9.31, "magnetic_order": "none", "covalent_groups_of_non_metals_per_formula_unit": {"C4H12OP": 1, "C6H2N3O7": 1}, "dimensions_of_bonding": 0, "is_polar": false, "nearest_neighbours_Å": {"H–O": 0.98, "C–H": 1.08, "O–N": 1.23, "C–O": 1.24, "C–C": 1.37, "C–P": 1.78}, "neighbours": {"C1, C3 and C4": "3 H at 1.09 Å and 1 P at 1.78 to 1.79 Å", "C2": "2 H at 1.09 Å (109° apart), 1 O at 1.41 Å and 1 P at 1.83 Å (O–C–P 109°)", "C5": "1 O at 1.24 Å and 2 C at 1.46 Å", "C6, C8 and C9": "2 C at 1.37 to 1.46 Å and 1 N at 1.43 to 1.45 Å", "C7 and C10": "1 H at 1.08 Å and 2 C at 1.37 to 1.39 Å (C–C–C 119 to 120°)", "H1": "1 O at 0.98 Å, facing 1 O at 1.73 Å (O–H···O 165°)", "H2, H3, H4, H5, H6, H7, H8, H9, H10, H11, H12, H13 and H14": "1 C at 1.08 to 1.09 Å", "P": "4 C (1 at 1.78, 2 at 1.79 and 1 at 1.83 Å)", "O1": "1 H at 0.98 Å and 1 C at 1.41 Å", "O2, O3, O5, O6, O7 and O8": "1 N at 1.23 to 1.24 Å", "O4": "1 C at 1.24 Å", "N1, N2 and N3": "2 O at 1.23 to 1.24 Å (123 to 124° apart) and 1 C at 1.43 to 1.45 Å"}, "lowest_mixture_of_other_formulas": [{"formula": "NH4HCO3", "space_group": "Pccn", "share_of_atoms": 0.347, "formation_energy_eV_per_atom": -0.965, "structure_is_from": "the Materials Project"}, {"formula": "C", "share_of_atoms": 0.236}, {"formula": "(NH4)2HPO4", "space_group": "P2_1/c", "share_of_atoms": 0.222, "formation_energy_eV_per_atom": -1.097, "structure_is_from": "the Materials Project"}, {"formula": "NH4H2PO4", "space_group": "Fdd2", "share_of_atoms": 0.167, "formation_energy_eV_per_atom": -1.296, "structure_is_from": "the Materials Project"}, {"formula": "C3H3O3N3", "space_group": "C2/c", "share_of_atoms": 0.028, "formation_energy_eV_per_atom": -0.711, "structure_is_from": "the Materials Project"}], "energy_above_that_mixture_meV_per_atom": 550}, "measured": ["Measured at 298 K: a = 7.401 Å, b = 10.413 Å, c = 10.972 Å, α = 109.76°, β = 99.84° and γ = 104.20° (Li et al., New Journal of Chemistry, 2019; COD 7057957). The relaxed volume is 9.5% smaller. In the measured cell, the relaxed fractional coordinates put the farthest atom 0.61 Å from its measured place. One N atom's 2 nearest O in the measured crystal lie at a mean of 1.19 Å, and in the relaxed one the same atoms lie at a mean of 1.23 Å. Either the calculation or the measurement may be at fault, since published coordinates are often much less sure than the cell.", "Measured: volume 10.29 Å³/atom (298 K, diffraction)."], "notes_on_the_results": {"notes": ["DFT reaches this structure both by itself and after a learned potential has taken the relaxation's first steps. No distortion of lower symmetry was looked for, except any that an order of spins or orbitals brings, so the crystal may be unstable against one.", "The crystal's relaxation moved far from the starting structure.", "Its volume ends 10% smaller and its cell's a ends 8% shorter than in the measured structure from which it began. The calculation leaves out thermal and zero-point expansion.", "The strongest bonds, judged by their lengths, form separate C₄H₁₂PO and C₆H₂O₇N₃ groups, and the shortest contact between those is H–O at 1.73 Å. Between atoms other than H it is O–O at 2.69 Å.", "No moments survive from a start with parallel spins.", "The band gap is direct, at a point near k = (0.39, −0.5, 0.29). The valence bands are as high at the zone-boundary point k = (0.5, 0, −0.5), to within 0.01 eV. The conduction bands are as low at a point near k = (0.28, −0.5, 0.29), to within 0.01 eV. Here k is in the reciprocal axes of the conventional cell."]}, "run_times": {"relaxation_and_ground_state": ["The learned potential PET-MAD, first guess at the structure, which DFT may not use (72 atoms): 83 s on 4 vCPUs (AMD EPYC).", "r²SCAN+rVV10 single point, 2 runs (72 atoms, 18 k-points, spin-polarised): 24 to 25 s each on 16 vCPUs (AMD EPYC).", "r²SCAN+rVV10 relaxation, 5 runs (72 atoms): from 9 s (12 k-points, 2 steps) to 47 s (18 k-points, 16 steps) on 16 vCPUs (AMD EPYC), summing to 2.3 min.", "r²SCAN+rVV10 single point with band energies, 2 runs (72 atoms, 16 k-points): 16 s (bands at 38 k-points) and 36 s (bands at 78 k-points) on 16 vCPUs (AMD EPYC).", "Together these used 69 vCPU-minutes."]}}